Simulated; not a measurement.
{"formula": "Ga8BiAs7", "space_group": "F-43m", "property": "vacancy", "of": {"defect": "Bi vacancy", "charge": 0}, "method": {"name": "r²SCAN supercell, relaxed in a fixed cell", "program": "dft", "known_error": "In 25 pure metals the vacancy's energy was 0.3 eV from the measured one on average and up to 1.1 eV off, and five vacancies other than O's in compounds with a gap were 0.2 to 1.1 eV too low; no alloy or metallic compound was checked, and of magnetic compounds only two oxides, whose O vacancies were 0.3 and 0.9 eV too high."}, "notes": ["It is in a supercell of 64 atoms that repeats every 11.5 Å.", "In the compound the chemical potential of Bi is at most its element's, and wherever it is lower, the vacancy costs less by as much.", "This functional tends to spread electrons that may really be localised, with a distortion and a deep level, and no starting structure was made to localise one.", "Only the neutral defect was calculated, though in a crystal with a gap a charged one may cost less.", "The values leave out spin–orbit coupling.", "The remaining notes are on the crystal's structure and ground state.", "Without spin–orbit coupling, the gap in r²SCAN of a compound of Pb, Bi or Po can be far wider than the real one, as it is in PbTe and Bi₂Te₃.", "With spin–orbit coupling a gap in r²SCAN is usually too narrow, so it needn't be nearer the real one than the gap without."], "caution": "Some of these results are doubtful; see the notes after them.", "values": {"formation_energy_with_its_atom_put_in_its_element_eV": 2.01, "the_same_with_no_atom_moved_eV": 2.38, "element_as": "rhombohedral Bi (space group R-3m)", "change_of_net_moment_muB": null}, "structure": {"cell": {"a": 11.507}, "sites": [["Ga", "16e", 0.1312, 0.1312, 0.1312], ["Ga", "16e", 0.6246, 0.6246, 0.6246], ["Bi", "4a", 0, 0, 0], ["As", "4b", 0.5, 0.5, 0.5], ["As", "24g", 0.0001, 0.25, 0.25]], "relaxed_in": "r²SCAN", "starting_structure": "an ordered model of a disordered alloy, made by putting other elements into a structure from the Materials Project or the Crystallography Open Database and relaxing it with the learned potential PET-OMat"}, "ground_state": {"method": "r²SCAN", "program": "dft", "energy_above_hull_meV_per_atom": 37, "magnetic_order": "none"}, "notes_on_the_results": {"notes": ["In the unrelaxed cell, electrons or holes crowd the bands, for which our own rough estimate has taken 0.50 eV off. Without such corrections, relaxing gains 0.84 eV.", "Relaxing moves the nearest atoms: 4 Ga by 0.45 Å inwards on average. The distances that shorten by 0.4 Å or more, to under 3.6 Å, are 6 Ga–Ga from 4.27 to 3.53 Å.", "It has no moment in this cell, where both spins share an odd number of electrons equally, though a lone vacancy would have at least one unpaired. The crystal's gap in r²SCAN is 0.22 eV, and the vacancy leaves 1.0 electrons in the conduction band or near it. Electrons or holes crowd the band of so small a cell, and an estimate of that, 0.11 eV, has been taken off the energy. Even so, the vacancy's energy can lie 0.5 eV from a lone one's.", "A learned potential (PET-OMat) gave DFT its first guess, and found no other low minimum by pushing the atoms around this vacancy. From the undistorted crystal, DFT reached the same energy."]}, "run_times": {"this_property": ["The learned potential PET-OMat, relaxations of a supercell with a vacancy (63 atoms, 1 defect position): 29 s on 16 vCPUs (AMD EPYC).", "r²SCAN relaxation in a fixed cell, 3 runs (2×2×2 k-mesh): from 25 s (64 atoms, 5 steps) to 37 s (63 atoms, 7 steps) on 16 vCPUs (AMD EPYC), summing to 94 s.", "r²SCAN single point, 5 runs (63 atoms): from 40 s (32 k-points) to 75 s (2×2×2 k-mesh, spin-polarised) on 16 vCPUs (AMD EPYC), summing to 5.0 min.", "r²SCAN single point, 3 runs: from 13 s (16 atoms, 32 k-points) to 45 s (63 atoms, 2×2×2 k-mesh) on 4 vCPUs (AMD EPYC), summing to 73 s.", "Together these used 2.0 vCPU-hours.", "Its runs, timed or not, include those on the perfect crystal, but not any shared ones behind its element's energy."]}}